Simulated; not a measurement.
{"formula": "GdFeO3", "space_group": "Pnma", "property": "the electronic and static permittivities, Born charges and optical vibrations at Γ", "method": {"name": "the dielectric response, starting from the crystal as relaxed in B3LYP", "program": "our DFT code", "run_in": "B3LYP", "as_run": ["Our DFT code calculated the response to a field and the vibrations at Γ by perturbation theory in B3LYP, for the relaxed crystal, in its magnetic order and averaged over that order's domains. The force constants come from a coarser k-mesh than usual, on which soft polar vibrations come out too soft."], "by_quantity": ["birefringence: B3LYP, of the electrons alone, at long wavelengths; in size", "refractive index: B3LYP, of the electrons alone, at long wavelengths"], "in_general": "Perturbation theory gives the electronic permittivity and, except in most magnets, the Born charges. Where it can't take the ground state's functional, another stands in. Harmonic vibrations give the ions' part. Against measurements, r²SCAN's electronic permittivity was typically 5% off (HSE06's 2%), at worst 31% high or 66% low, and the top frequency 3%. Across 120 crystals, r²SCAN's static permittivity was typically 4% off below 20, and 21% above. Our DFT code gives the electrons' response and force constants. A repeat uses VASP. Our own scripts take slopes where runs give only forces or Berry phases, impose symmetry and sum rules, find the modes, and apply Gonze and Lee's formulas."}, "notes": ["Our DFT code calculated the response to a field and the vibrations at Γ by perturbation theory in B3LYP, for the relaxed crystal, in its magnetic order and averaged over that order's domains. The force constants come from a coarser k-mesh than usual, on which soft polar vibrations come out too soft."], "structure": {"cell": {"a": 5.665, "b": 7.738, "c": 5.389}, "sites": [["Gd", "4c", 0.0642, 0.25, 0.4834], ["Fe", "4a", 0, 0, 0], ["O", "4c", 0.464, 0.25, 0.605], ["O", "8d", 0.1984, 0.5546, 0.6976]], "relaxed_in": "B3LYP", "starting_structure": "a measured one from the Crystallography Open Database"}, "values": {"electronic_permittivity": 5.42, "static_permittivity": 33.7, "refractive_index": 2.329, "birefringence": 0.049, "lowest_optical_vibration_at_Γ_in_cm⁻¹": 77, "highest_vibration_at_Γ_without_the_longitudinal_shift_in_cm⁻¹": 632, "highest_vibration_at_Γ_with_the_longitudinal_shift_in_cm⁻¹": 632}, "notes_on_the_results": {"notes": ["Electronic permittivity ε∞, with the ions held: 5.53 along a, 5.30 along b and 5.43 along c, with a mean of 5.42. Well below the gap and above the vibrations, the mean gives a refractive index of 2.329, and the birefringence is 0.049.", "Born charges in e, as means over directions: Gd +3.94, Fe +4.20, O1 −2.72 (principal values −3.38, −2.80 and −1.99), O2 −2.71 (principal values −3.50, −2.42 and −2.22).", "Static permittivity, with the ions free and the cell held: 32.2 along a, 34.1 along b and 35.0 along c, with a mean of 33.7. Of the 28.3 that the ions add to the mean, 5.41 comes from the vibration at 217 cm⁻¹ (kinetic energy 62% Fe and 35% O), 5.23 from that at 215 cm⁻¹ (63% O and 32% Fe) and 3.30 from that at 272 cm⁻¹ (51% O and 48% Fe). The lowest vibration that adds 0.1 or more is at 103 cm⁻¹ (78% Gd and 20% Fe), and adds 0.33. The polar vibrations' mean frequency, weighted by what each adds and taken over inverse squares, is 203 cm⁻¹.", "Optical vibrations at Γ, without the longitudinal shift, run from 77 to 632 cm⁻¹, and number 57. The lowest one's kinetic energy is 84% Gd, and the highest one's 100% O. With the field that a long polar wave brings, the polar vibrations reach 614 cm⁻¹ at most, so the highest frequency is still the 632 of one that isn't polar."]}, "run_times": {"this_calculation": ["Our DFT code, B3LYP DFPT Γ-point phonons with their ground state (20 atoms, 3×3×3 k-mesh, spin-polarised): 60 min on 32 vCPUs (AMD EPYC).", "Our DFT code, B3LYP single point (20 atoms, 24 k-points, spin-polarised): 2.3 min on 16 vCPUs (AMD EPYC).", "Our DFT code, B3LYP DFPT permittivity and Born charges with their ground state (20 atoms, 24 k-points, spin-polarised): 13 min on 32 vCPUs (Intel Xeon).", "Together these used 40 vCPU-hours."]}}